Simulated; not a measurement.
{"fragment": "cyclo[C(C(C)(CH3))CHCC(C)CHCH]", "formula": "C10H6", "face": "Ru(10-11)", "about": "Part of a network of reactions for the thermal atomic layer deposition of Ru on itself. The slab was cut from the crystal at rev-vdW-DF2's lattice (a = 2.711, c = 4.276 Å), and is 6.5 Å thick, with its lowest 50% of atoms held. In rev-vdW-DF2 its surface energy is 10% above that of the lowest face that was tried, (0001). In rev-vdW-DF2's tests of this slab with Cl, CO and an adatom, a finer k-mesh than the energies' moved an energy of adsorption by up to 0.02 eV (1.0%), a wider cell (where the site was the same) by 0.008 eV (0.4%), and more held layers by 0.09 eV (4.8%), where the percentages are of those energies' mean size.", "method": "Plane-wave PAW DFT. rev-vdW-DF2 made the structures and vibrations, from starts that learned potentials proposed, and r²SCAN+rVV10, optB88-vdW and RPBE are single points on those structures. optB88-vdW is close kin to rev-vdW-DF2, so their agreement shows little, and RPBE has no dispersion, so it binds large fragments too weakly. A star marks what is adsorbed. Each fragment is alone in its cell on a clean face, where a film that grows is crowded and rough. Energies are electronic, with no zero-point energy unless they say so. The slab is Ru96, with its lowest 48 atoms held, in a cell of 1.59 nm² by 22.5 Å, with a dipole correction. Its k-mesh is 2×2 shifted for structures and 2×2 shifted for energies, which are extrapolated from a Gaussian smearing of 0.2 eV. Each energy had a search for lower electronic states. rev-vdW-DF2's also tested for a magnet, and the other methods have spin only where it found one. Free molecules and solids were relaxed in rev-vdW-DF2 too, in cells and meshes of their own, and each method has one cutoff for them and the slab. Atoms count as bonded within 1.22 times the sum of their covalent radii plus 0.1 Å, and hollows of different stacking aren't told apart. Wavenumbers are with the slab held still, so by the reduced mass the stretch of a bond to one of its atoms is too low, by up to about half where that atom is much the lighter.", "search": "The learned potential PET-MAD relaxed 112 starts, which were made by docking it at random sites. It then tried 96 changes to the lowest. Another learned potential relaxed 144 more starts. DFT relaxed 3 of the proposed structures.", "known_errors": ["Against 9 binding energies of H, O and small molecules on Ru, Rh and Ir, derived from measurements, the mean absolute error was 0.33 eV (29% of the mean size) in rev-vdW-DF2, 0.49 (43%) in r²SCAN+rVV10, 0.33 (29%) in optB88-vdW and 0.29 (25%) in RPBE. In rev-vdW-DF2, all of them were too strong. RPBE's error is mostly that of NH₃ and two alkanes, which it binds too weakly or not at all. In rev-vdW-DF2, 7 differences between them of over 0.2 eV (0.61 on average) were 25% off, and 100% had the right sign. So rev-vdW-DF2 missed our pass mark (0.2 eV and 25%, with differences under 50% off and 85% right in sign). Trends between faces are barely tested. No measured case had a halogen, a precursor or a large ligand, or was on Mo or a compound.", "A random 75 early fragments were searched again, about three times as hard and from another seed. In rev-vdW-DF2 that found a state over 0.1 eV lower (3% of a mean formation energy) in 6 of them, by at most 0.8 eV. The larger ones among them had had about 50 to 65 starts on PET-MAD, where later ones have 112."], "first_starts_that_became_something_else_on_PET-MAD": {"cyclo[C(C)CCHC(CCCH3)CHCH]*": 5, "[C][C]([CH3])[C]1[CH][CH][C]2[C][C]2[CH]1*": 4, "cyclo[C(C(C)(CH3))CCHC(C)CCH]* + H*": 3, "cyclo[C(C(C)(CH3))CHCCCHCH]* + C*": 2, "others": 9}, "formation_energy_eV": {"reaction": "10 CH4(g) → cyclo[C(C(C)(CH3))CHCC(C)CHCH]* + 17 H2(g)", "rev-vdW-DF2": 8.49, "r²SCAN+rVV10": 9.62, "optB88-vdW": 8.84, "RPBE": 12.15, "range": "3.66 eV, 37% of their mean size (1.13 eV without RPBE)", "signs": "agree"}, "in_rev-vdW-DF2": {"bonded": "C to 3 Ru; C to 1 Ru (×6); C to 2 Ru; C to 4 Ru", "bonds_to_the_slab_Å": {"C1–Ru(s)": [1.99, 2.0, 2.15], "C2–Ru(s)": [2.14], "C3–Ru(s)": [2.11, 2.26], "C4–Ru(s)": [2.14], "C6–Ru(s)": [2.32], "C7–Ru(s)": [2.16], "C8–Ru(s)": [2.0, 2.12, 2.14, 2.5], "C13–Ru(s)": [2.36], "C15–Ru(s)": [2.31]}, "own_bonds_Å": {"C1–C2": 1.44, "C2–C3": 1.46, "C3–C4": 1.44, "C4–C6": 1.48, "C6–C7": 1.45, "C7–C8": 1.45, "C7–C9": 1.5, "C6–C13": 1.45, "C2–C15": 1.48, "C13–C15": 1.42}, "bader_charge_e": -1.5, "bader_charges_e": {"C1": -0.47, "C2": -0.07, "C3": -0.26, "C4": -0.11, "C6": -0.08, "C7": -0.06, "C8": -0.53, "C9": 0.04, "C13": -0.1, "C15": -0.1}, "work_function_eV": {"clean": 5.2, "with_it": 4.65}, "d_band_centre_of_the_bonded_atoms_when_clean_eV": -1.37, "largest_move_of_a_slab_atom_Å": 0.21, "wavenumbers_cm-1": "116 158 160 193 215 252 288 340 364 404 421 464 473 498 527 563 580 583 610 648 711 746 778 814 820 922 927 991 1016 1034 1125 1206 1216 1234 1255 1295 1307 1352 1356 1411 1417 1427 2916 2984 3012 3013 3067 3082", "poses_and_their_eV_above_it_on_the_structures_mesh": [["C to 3 Ru; C to 1 Ru (×6); C to 2 Ru; C to 4 Ru", 0.0], ["C to 4 Ru (×2); C to 1 Ru (×5); C to 2 Ru", 0.44], ["C to 4 Ru (×2); C to 1 Ru (×2); C to 2 Ru", 0.79]], "structure_Å": "C1 0.00 0.00 1.12; C2 -1.19 -0.52 1.74; C3 -1.45 -1.94 1.52; C4 -2.76 -2.45 1.82; H5 -2.84 -3.41 2.33; C6 -3.88 -1.51 2.04; C7 -5.19 -2.15 2.06; C8 -5.27 -3.14 0.99; C9 -6.23 -1.92 3.11; H10 -7.22 -2.26 2.77; H11 -6.30 -0.86 3.38; H12 -5.96 -2.49 4.02; C13 -3.61 -0.11 2.29; H14 -4.37 0.50 2.80; C15 -2.29 0.39 2.15; H16 -2.01 1.34 2.61; Ru(s) -1.37 -0.70 -0.38; Ru(s) 0.40 1.41 -0.23; Ru(s) 1.27 -1.10 0.03; Ru(s) -0.50 -3.17 0.10; Ru(s) -3.12 -2.82 -0.25; Ru(s) -5.15 -1.18 0.13; Ru(s) -4.87 -4.86 -0.18; Ru(s) -7.00 -3.28 0.00; Ru(s) -3.39 0.97 0.20"}, "run_times": ["a search for a fragment's poses with the learned potential PET-MAD (112 atoms): 925 s on 16 vCPUs (Intel Xeon).", "relaxations with a learned potential, and not DFT (112 atoms): 29 s on one shared H100.", "rev-vdW-DF2 relaxation of a slab, 4 runs (96 to 112 atoms): 107 to 840 s each on 16 vCPUs (AMD EPYC, Intel Xeon).", "rev-vdW-DF2 single point on a slab, with a search for lower electronic states, 3 runs (96 to 112 atoms): 80 to 923 s each on 16 vCPUs (AMD EPYC, Intel Xeon).", "r²SCAN+rVV10 single point on a slab, with a search for lower electronic states, 2 runs (96 to 112 atoms): 357 to 372 s each on 16 vCPUs (Intel Xeon).", "optB88-vdW single point on a slab, with a search for lower electronic states, 2 runs (96 to 112 atoms): 49 to 203 s each on 16 vCPUs (AMD EPYC, Intel Xeon).", "RPBE single point on a slab, with a search for lower electronic states, 2 runs (96 to 112 atoms): 49 to 87 s each on 16 vCPUs (AMD EPYC).", "rev-vdW-DF2 force constants of an adsorbate by finite differences in the DFT code, 3 runs (112 atoms): 1,329 to 1,768 s each on 16 vCPUs (AMD EPYC)."]}